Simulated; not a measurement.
{"formula": "Yb5Ru19P12", "space_group": "P-62m", "property": "relaxed structure and formation energy", "method": {"name": "r²SCAN", "program": "our DFT code", "known_error": "On compounds other than oxides and halides in our tests, it missed measured formation enthalpies by 0.06 eV per atom and volumes by 1.6% on average. Its competing phases and elements may have used any of our builds. Put on one zero, their energies agreed within 0.13 meV per atom in nine of ten, but about one magnetic run in fifty ended in another state."}, "notes": ["A learned potential took the relaxation's first steps, and DFT finished it. No distortion of lower symmetry was looked for, except any that an order of spins or orbitals brings, so the crystal may be unstable against one.", "The values with spin–orbit coupling rest on a further run, with no atom moved and the spins started along c. All the others leave it out. In our tests on six compounds, our DFT code and VASP differed by 0.01 eV per atom on average in the coupling's effect on the formation energy.", "The hull is built from a list of measured and predicted phases of these elements, in the same method. Most of those were relaxed by a learned potential and then loosely by DFT, which in a few left the potential's cell as it was.", "In our tests the cohesive energies of 22 transition metals missed by 0.4 eV per atom on average, and a compound carries its elements' errors in proportion.", "The states at the Fermi level are averaged over about 0.1 eV.", "A label such as Yb1 counts that element's sites, in the structure's order.", "The formation energy is relative to fcc Yb, hcp Ru and black P (measured enthalpies usually start from red P or else from white P, which lies higher).", "Our list of phases has no other structure of this formula, so none was compared.", "r²SCAN binds trivalent Yb too weakly, by about 0.6 eV for each Yb atom beyond its usual error, and divalent YbCl₂ by 0.4, in our tests against measurement. It also puts Yb's filled 4f levels too high, which narrows the gap of a compound of divalent Yb or closes it."], "caution": "Some of these results are doubtful; see the notes after them.", "structure": {"cell": {"a": 12.431, "c": 3.955}, "sites": [["Yb", "2c", "1/3", "2/3", 0], ["Yb", "3g", 0.1823, 0, 0.5], ["Ru", "1a", 0, 0, 0], ["Ru", "3f", 0.5549, 0, 0], ["Ru", "3g", 0.7164, 0, 0.5], ["Ru", "6j", 0.1852, 0.807, 0], ["Ru", "6k", 0.1252, 0.4918, 0.5], ["P", "3f", 0.3737, 0, 0], ["P", "3f", 0.8149, 0, 0], ["P", "6k", 0.172, 0.6942, 0.5]], "relaxed_in": "r²SCAN", "before_relaxation": {"source": "a calculated one from the Materials Project", "space_group": "P-62m", "cell": {"a": 12.478, "c": 3.98}, "sites": [["Yb", "2c", "1/3", "2/3", 0], ["Yb", "3g", 0.1841, 0, 0.5], ["Ru", "1a", 0, 0, 0], ["Ru", "3f", 0.5549, 0, 0], ["Ru", "3g", 0.7175, 0, 0.5], ["Ru", "6j", 0.1855, 0.8068, 0], ["Ru", "6k", 0.1258, 0.4912, 0.5], ["P", "3f", 0.374, 0, 0], ["P", "3f", 0.8155, 0, 0], ["P", "6k", 0.1701, 0.6932, 0.5]]}}, "values": {"formation_energy_eV_per_atom": -0.857, "energy_above_hull_meV_per_atom": 0, "cohesive_energy_eV_per_atom": 5.59, "band_gap_eV": 0.0, "states_at_fermi_level_per_eV_per_atom": 0.96, "unenhanced_sommerfeld_coefficient_mJ_per_K2_per_mol_of_atoms": 2.26, "density_g_per_cm3": 9.91, "volume_Å3_per_atom": 14.7, "magnetic_order": "ferromagnetic", "kind_of_order_is_decided_in_this_method": false, "net_moment_μB_per_formula_unit": 2.8, "formation_energy_with_spin_orbit_eV_per_atom": -0.867, "band_gap_with_spin_orbit_eV": 0.0, "states_at_fermi_level_with_spin_orbit_per_eV_per_atom": 1.28, "dimensions_of_bonding": 3, "is_polar": false, "nearest_neighbours_Å": {"Ru–P": 2.25, "Yb–P": 2.96, "Yb–Ru": 3.01}, "neighbours": {"Yb1": "6 P at 2.96 Å and 9 Ru (3 at 3.11 and 6 at 3.12 Å) [YbP₆ trigonal prism]", "Yb2": "10 Ru at 3.01 to 3.35 Å and 6 P (4 at 3.02 and 2 at 3.09 Å) [YbP₆ trigonal prism; 2 more P at 3.74 Å]", "Ru1": "3 P at 2.30 Å and 6 Yb at 3.01 Å [RuP₃ trigonal plane]", "Ru2": "5 P (1 at 2.25 and 4 at 2.79 Å) and 8 Ru (2 at 2.81, 2 at 2.82 and 4 at 2.86 Å) [1 more P at 3.23 Å]", "Ru3": "4 P (2 at 2.29 and 2 at 2.33 Å), 6 Ru (4 at 2.81 and 2 at 2.82 Å) and 2 Yb at 3.09 Å [RuP₄ tetrahedron, angles 108 to 116°]", "Ru4": "4 P (1 at 2.35, 1 at 2.37 and 2 at 2.38 Å), 5 Ru (2 at 2.79 and 3 at 2.81 Å) and 3 Yb (1 at 3.11 and 2 at 3.12 Å) [RuP₄ tetrahedron, angles 104 to 117°]", "Ru5": "4 P (1 at 2.28, 1 at 2.34 and 2 at 2.49 Å), 5 Ru (1 at 2.70, 2 at 2.79 and 2 at 2.86 Å) and 3 Yb (2 at 3.12 and 1 at 3.35 Å) [RuP₄ tetrahedron, angles 105 to 113°]", "P1": "7 Ru (1 at 2.25, 2 at 2.37 and 4 at 2.49 Å) and 2 Yb at 3.09 Å", "P2": "5 Ru (1 at 2.30, 2 at 2.33 and 2 at 2.35 Å) and 4 Yb at 3.02 Å", "P3": "7 Ru (5 at 2.28 to 2.38 and 2 at 2.79 Å) and 2 Yb at 2.96 Å"}, "shortest_distances_of_other_pairs_Å": {"Yb–Yb": 3.93}, "lowest_mixture_of_other_formulas": [{"formula": "YbRu2P2", "space_group": "I4/mmm", "share_of_atoms": 0.509, "formation_energy_eV_per_atom": -1.093, "structure_is_from": "the Materials Project"}, {"formula": "Yb2Ru12P7", "space_group": "P-6", "share_of_atoms": 0.389, "formation_energy_eV_per_atom": -0.767, "structure_is_by_analogy": true}, {"formula": "Ru", "share_of_atoms": 0.102}], "energy_above_that_mixture_meV_per_atom": -2}, "notes_on_the_results": {"notes": ["Through its 6 P, Yb1 shares faces with 2 Yb, edges with 12 Ru, and corners with 18 Ru. Through its 6 P, Yb2 shares faces with 2 Yb, edges with 2 Yb and 10 Ru, and corners with 4 Yb (Yb–P–Yb 135°) and 14 Ru. Through its 3 to 5 P, each Ru shares edges with 2 to 6 Yb and 0 to 10 Ru, and corners with 0 to 8 Yb and 8 to 14 Ru (Ru–P–Ru 105 to 148°).", "The relaxed crystal is itself among the listed phases, one from the Materials Project, and the Materials Project or the COD lists a sample in its space group.", "The magnetic order is undecided, since the lowest states are too close to rank with confidence. DFT often gives a metal weak moments that the real one lacks, so this one's may not be real.", "Spin–orbit coupling's change in the states at the Fermi level is so large that it may come from a sharp peak in the density of states, and is then unreliable.", "Spin–orbit coupling takes its largest spin moment from 0.38 to 0.26 μB."]}, "run_times": {"relaxation_and_ground_state": ["The learned potential PET-MAD, first guess at the structure, which DFT may not use (36 atoms): 14 s on 4 vCPUs (AMD EPYC).", "Our DFT code, r²SCAN single point, 10 runs (spin-polarised): from 3.5 min (36 atoms, 160 k-points, light settings) to 29 min (36 atoms, 81 k-points, light settings) on 16 vCPUs, summing to 1.7 h.", "Our DFT code, r²SCAN single point, 13 runs (spin-polarised): from 11 min (72 atoms, 45 k-points, light settings) to 2.9 h (72 atoms, 112 k-points) on 32 vCPUs (Intel Xeon), summing to 13 h.", "Our DFT code, r²SCAN relaxation (36 atoms, 90 k-points, spin-polarised, 7 steps): 23 min on 16 vCPUs (AMD EPYC).", "Our DFT code, r²SCAN single point (36 atoms, 81 k-points, light settings): 1.8 min on 4 vCPUs (Intel Xeon).", "Our DFT code, r²SCAN single point, 3 runs (36 atoms, spin-polarised): from 67 s (81 k-points, light settings) to 6.4 min (224 k-points) on 16 vCPUs, summing to 9.4 min.", "Our DFT code, r²SCAN single point, with its SCF unconverged, 8 runs (spin-polarised): from 10 min (36 atoms, 81 k-points, light settings) to 56 min (72 atoms, 80 k-points, light settings) on 16 vCPUs, summing to 4.4 h.", "Our DFT code, r²SCAN single point, with its SCF unconverged (72 atoms, 112 k-points, spin-polarised): 85 min on 32 vCPUs (Intel Xeon).", "Our DFT code, r²SCAN single point with band energies, with its SCF unconverged (36 atoms, 224 k-points, bands at 76 k-points, spin-polarised): 50 min on 16 vCPUs (Intel Xeon).", "Our DFT code, r²SCAN single point with band energies (36 atoms, 224 k-points, bands at 76 k-points, spin-polarised): 81 min on 32 vCPUs (Intel Xeon).", "Our DFT code, r²SCAN single point with density of states, with its SCF unconverged (36 atoms, 72 k-points, 576-point k-mesh for the density of states, spin-polarised): 15 min on 16 vCPUs (Intel Xeon).", "Our DFT code, r²SCAN single point with density of states (36 atoms, 72 k-points, 576-point k-mesh for the density of states, spin-polarised): 32 min on 32 vCPUs (Intel Xeon).", "Our DFT code, r²SCAN+SOC single point with density of states (36 atoms, 72 k-points, 576-point k-mesh for the density of states): 18 min on 16 vCPUs (Intel Xeon).", "Together these used 654 vCPU-hours."]}}